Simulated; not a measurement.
{"material": "amorphous SiO₂/largely crystalline HfO₂ with an oxide layer of 50% Ce and 50% Sc", "family": "dipole layers between amorphous silica and largely crystalline hafnia", "design": {"dopant": "Sc", "codopant": "Ce", "share": 50}, "added_cations_1e14_per_cm2": {"Ce": 3.63, "Sc": 3.63}, "method": "Learned potentials made this structure. NEP89 quenched the two films, and PET-MAD relaxed them, and then, with every mass set to 25 u, melted the middle of the stack at 5000 K, held it at 3200 K for 4.5 ps, cooled it to 1400 K in 9 ps and then to 100 K, and relaxed it. r²SCAN at 500 eV (PAW, Γ point, dipole correction) then relaxed it for up to 12 steps, towards 0.12 eV/Å. Atoms tagged 0 stayed where the potentials put them, and those tagged 2 moved as one body. The undoped stacks' and crystalline oxides' values were calculated beforehand in the DFT code, with the same PAW files. A threshold shift is the vacuum step of a blank, which is the same stack with a layer of HfO₂, less this stack's.", "check_against_measurements": "This method missed its check: for six elements, differences between mean shifts were 0.32 V off, where 0.25 was allowed and predicting no change gives 0.44. That supports a large change's direction, and not its size. The other quantities are unchecked. No measured shift was compared for Ce. Measured with Sc alone, in other stacks: −0.05 V for a whole film of its oxide, with fixed charge taken out (Adachi et al., ECS Transactions 11(4), 157, 2007).", "limits": "There is no silicon channel, gate metal or fixed charge, and the layer was put at the interface by hand. The potentials have no explicit long-range electrostatics. PET-MAD's energies favour large dipoles more than r²SCAN's do, so it probably exaggerates differences between layers. The slab's free faces can set its gap. The melt's height is fixed by an assumed volume for each oxide, which the added thickness mostly repeats.", "note": "This is one small glass. Its step scatters from glass to glass by 0.6 to 1.2 V, depending on the layer, so only the mean of many is a prediction. A state's shares are as the DFT code divides it among the atoms, and another division would give other shares.", "zero_of_the_shifts": "The blank only adds HfO₂ to HfO₂, which should shift nothing, yet its vacuum step lies 0.26 ± 0.05 V from that of the stack with no layer, for an unknown cause. So the zero of these shifts is unsure by about that much, and those from the blank were mostly more negative than the measured ones.", "threshold_shift_of_all_cells_V": {"mean": -0.417, "standard_error": 0.062, "cells": 126, "mean_from_the_stack_with_no_layer": -0.152}, "r2SCAN": {"vacuum_step_hafnia_less_silica_eV": -1.386, "slab_gap_eV": 1.495, "highest_filled_state_shares": {"O": 0.95, "Si": 0.0, "Hf": 0.04, "Ce": 0.01, "Sc": 0.0}, "lowest_empty_state_shares": {"O": 0.04, "Si": 0.0, "Hf": 0.0, "Ce": 0.96, "Sc": 0.0}, "threshold_shift_V": -0.222, "largest_force_left_eV_per_angstrom": 0.359, "dopants": {"Ce": {"effective_coordination_number": 4.68, "oxygen_bond_angstrom": 2.211, "share_of_its_oxygens_on_Si": 0.44, "share_of_its_oxygens_on_Hf": 0.56}, "Sc": {"effective_coordination_number": 4.95, "oxygen_bond_angstrom": 2.07, "share_of_its_oxygens_on_Si": 0.42, "share_of_its_oxygens_on_Hf": 0.58}}, "Si_O_Si_bridges": 42, "oxygens_on_one_Si": 13, "O_O_bonds": 0}, "structure_from_the_learned_potentials": {"cell_angstrom": [10.5, 10.5, 29.0], "elements": "O O O Si O Si O Si O O O Si Si O Si O Si O O Si O O O Si Si O O O Si Si O Si O Si O Si O Si O Si O O Si O Si O O O O Si O O O O O O O O O O Si O Si O Si O O O O O Si O Hf Hf O Hf O O O O O O Hf O Hf Hf O Hf O Hf O O O O O Hf Hf Hf O O Hf O Hf O O O O Hf Hf O O O Hf O O O Hf O O Hf O O O Hf O O O O O O Hf O Hf O O O Hf O O Hf O O Hf O O O O O O Ce Ce Sc O O Sc O O Sc O O O Ce O Sc Ce O", "tags": "1110100110100011111010010000001110010101011001001011010100111100100011102221121221221211112211121112121211212121221211222122212121112122121212211111111111111111111111", "positions_angstrom": [[2.65, 5.828, 10.091], [6.337, 4.688, 12.182], [5.326, 4.485, 16.601], [3.048, 6.274, 8.59], [4.603, 0.244, 9.965], [3.704, 4.766, 6.125], [3.866, 1.414, 7.636], [3.695, 9.964, 11.101], [9.2, 1.328, 13.138], [5.513, 8.206, 5.511], [6.181, 6.634, 10.372], [8.765, 9.824, 6.443], [5.03, 0.634, 8.452], [2.208, 0.648, 5.687], [9.538, 9.118, 11.166], [6.613, 8.488, 12.42], [5.679, 7.536, 9.063], [2.386, 9.629, 18.142], [8.784, 1.615, 9.799], [8.962, 6.721, 6.634], [8.632, 7.805, 10.918], [8.94, 5.704, 7.914], [10.147, 10.12, 5.599], [2.469, 4.812, 11.351], [7.987, 1.631, 8.43], [7.657, 6.452, 5.664], [0.04, 3.918, 9.071], [5.44, 9.821, 7.561], [5.764, 9.775, 5.954], [8.961, 4.293, 8.711], [3.991, 8.424, 11.582], [7.008, 7.935, 10.965], [1.024, 1.439, 9.175], [3.611, 1.467, 6.035], [2.461, 5.691, 5.522], [8.589, 5.039, 14.292], [8.666, 0.412, 7.633], [8.916, 1.539, 11.435], [1.766, 6.825, 7.769], [1.112, 10.324, 9.246], [6.324, 6.992, 7.708], [8.145, 4.439, 10.127], [5.079, 4.451, 13.177], [6.371, 1.542, 8.503], [6.106, 6.777, 6.102], [7.543, 2.432, 11.756], [8.414, 3.063, 7.781], [5.112, 5.533, 5.699], [2.267, 9.948, 10.311], [1.471, 6.856, 6.16], [6.471, 8.845, 9.687], [10.337, 9.546, 9.866], [4.819, 0.511, 5.359], [1.396, 5.299, 12.453], [8.879, 8.308, 7.039], [3.84, 4.574, 12.164], [3.632, 4.993, 7.746], [3.628, 3.132, 5.713], [10.431, 8.966, 12.497], [10.402, 2.355, 11.391], [0.084, 9.289, 14.088], [5.184, 3.042, 13.985], [1.202, 9.896, 6.105], [1.726, 8.403, 5.626], [7.69, 4.054, 11.638], [1.096, 9.805, 7.71], [4.09, 7.516, 8.789], [7.354, 10.024, 5.626], [8.045, 6.517, 14.585], [2.088, 3.388, 10.648], [0.737, 2.786, 10.018], [10.402, 6.494, 5.893], [4.025, 9.548, 23.207], [9.282, 9.543, 23.219], [5.172, 0.795, 23.641], [7.398, 9.549, 19.253], [9.249, 8.441, 19.217], [0.245, 2.543, 21.823], [5.248, 9.643, 18.644], [5.497, 6.047, 21.822], [5.168, 4.298, 23.636], [3.628, 5.08, 18.34], [4.021, 6.044, 23.207], [8.028, 2.543, 21.636], [6.16, 2.669, 15.737], [1.363, 0.795, 22.105], [6.055, 9.353, 14.703], [9.027, 0.358, 16.552], [3.886, 7.357, 19.648], [8.658, 6.51, 19.407], [0.248, 9.545, 21.824], [8.023, 6.046, 21.636], [7.557, 4.128, 15.177], [9.451, 3.507, 18.883], [4.212, 2.405, 19.066], [1.358, 7.794, 22.101], [2.192, 6.239, 19.308], [5.296, 3.936, 18.599], [2.282, 2.43, 14.096], [2.732, 0.8, 23.58], [3.644, 5.853, 16.309], [10.425, 7.789, 23.634], [3.575, 9.183, 19.658], [5.167, 7.795, 23.638], [5.073, 5.699, 14.253], [6.951, 7.734, 19.997], [7.986, 0.795, 23.598], [5.295, 9.632, 16.591], [4.022, 2.544, 23.209], [6.759, 2.626, 17.794], [2.77, 6.041, 21.618], [9.089, 0.585, 18.718], [1.359, 4.293, 22.102], [2.776, 9.556, 21.62], [2.035, 4.837, 15.725], [5.503, 9.548, 21.828], [7.952, 2.413, 19.452], [8.484, 10.36, 11.44], [2.728, 4.296, 23.576], [9.28, 2.54, 23.219], [0.243, 6.042, 21.819], [9.14, 9.73, 14.746], [7.982, 7.796, 23.593], [6.613, 4.296, 22.118], [10.424, 4.292, 23.637], [10.097, 4.782, 14.89], [2.775, 2.543, 21.618], [3.541, 9.477, 15.437], [2.728, 7.797, 23.57], [9.959, 2.083, 16.047], [0.398, 9.689, 19.015], [1.381, 0.769, 19.982], [9.277, 6.041, 23.218], [6.814, 0.801, 20.065], [7.982, 4.294, 23.592], [8.031, 9.553, 21.637], [2.31, 2.518, 19.432], [10.429, 0.792, 23.64], [1.401, 8.09, 19.988], [6.617, 0.796, 22.122], [7.349, 9.724, 17.203], [5.502, 2.545, 21.829], [6.612, 7.796, 22.119], [2.308, 7.029, 17.355], [1.548, 2.753, 17.666], [8.806, 4.538, 12.742], [2.929, 7.079, 14.701], [1.644, 4.316, 20.006], [0.533, 7.916, 14.821], [4.589, 7.973, 13.618], [0.338, 2.443, 14.006], [1.222, 6.012, 14.277], [7.49, 1.216, 15.332], [3.861, 0.2, 12.572], [6.758, 6.084, 16.048], [7.774, 6.017, 17.77], [4.835, 1.102, 15.958], [3.315, 0.779, 14.395], [0.12, 9.659, 17.038], [1.183, 10.472, 14.374], [5.198, 7.432, 16.367], [7.333, 10.49, 13.537], [6.751, 4.127, 19.974], [1.892, 8.674, 16.28], [0.108, 4.149, 17.261], [0.059, 6.007, 18.707]]}, "structure_after_r2SCAN": {"cell_angstrom": [10.5, 10.5, 29.0], "elements": "O O O Si O Si O Si O O O Si Si O Si O Si O O Si O O O Si Si O O O Si Si O Si O Si O Si O Si O Si O O Si O Si O O O O Si O O O O O O O O O O Si O Si O Si O O O O O Si O Hf Hf O Hf O O O O O O Hf O Hf Hf O Hf O Hf O O O O O Hf Hf Hf O O Hf O Hf O O O O Hf Hf O O O Hf O O O Hf O O Hf O O O Hf O O O O O O Hf O Hf O O O Hf O O Hf O O Hf O O O O O O Ce Ce Sc O O Sc O O Sc O O O Ce O Sc Ce O", "tags": "1110100110100011111010010000001110010101011001001011010100111100100011102221121221221211112211121112121211212121221211222122212121112122121212211111111111111111111111", "positions_angstrom": [[2.558, 5.881, 10.07], [5.85, 4.406, 11.618], [4.884, 4.714, 16.407], [3.048, 6.274, 8.59], [4.585, 0.273, 9.964], [3.704, 4.766, 6.125], [3.866, 1.414, 7.636], [3.627, 9.988, 11.036], [9.071, 1.441, 13.13], [5.513, 8.206, 5.511], [6.184, 6.684, 10.396], [8.765, 9.824, 6.443], [5.03, 0.634, 8.452], [2.208, 0.648, 5.687], [9.488, 9.191, 11.154], [6.55, 8.622, 12.362], [5.682, 7.547, 9.058], [1.972, 10.022, 18.129], [8.789, 1.639, 9.795], [8.962, 6.721, 6.634], [8.614, 7.853, 10.957], [8.94, 5.704, 7.914], [10.147, 10.12, 5.599], [2.23, 4.942, 11.347], [7.987, 1.631, 8.43], [7.657, 6.452, 5.664], [0.04, 3.918, 9.071], [5.44, 9.821, 7.561], [5.764, 9.775, 5.954], [8.961, 4.293, 8.711], [3.978, 8.456, 11.465], [6.995, 8.003, 10.948], [1.025, 1.464, 9.212], [3.611, 1.467, 6.035], [2.461, 5.691, 5.522], [8.299, 5.172, 14.202], [8.666, 0.412, 7.633], [8.868, 1.601, 11.431], [1.766, 6.825, 7.769], [1.061, 10.348, 9.225], [6.324, 6.992, 7.708], [8.064, 4.423, 10.057], [4.938, 4.606, 12.926], [6.371, 1.542, 8.503], [6.106, 6.777, 6.102], [7.422, 2.407, 11.679], [8.414, 3.063, 7.781], [5.112, 5.533, 5.699], [2.217, 9.92, 10.255], [1.471, 6.856, 6.16], [6.478, 8.874, 9.643], [10.272, 9.598, 9.842], [4.819, 0.511, 5.359], [1.018, 5.418, 12.294], [8.879, 8.308, 7.039], [3.488, 4.918, 12.348], [3.632, 4.993, 7.746], [3.628, 3.132, 5.713], [10.4, 9.102, 12.48], [10.347, 2.416, 11.41], [-0.155, 9.457, 14.068], [5.024, 3.263, 13.831], [1.202, 9.896, 6.105], [1.726, 8.403, 5.626], [7.377, 4.028, 11.456], [1.096, 9.805, 7.71], [4.09, 7.516, 8.789], [7.354, 10.024, 5.626], [7.937, 6.679, 14.599], [2.039, 3.447, 10.711], [0.717, 2.809, 10.048], [10.402, 6.494, 5.893], [3.537, 9.894, 23.06], [8.794, 9.889, 23.072], [4.684, 1.141, 23.494], [6.973, 9.873, 19.136], [8.807, 8.763, 19.138], [-0.242, 2.889, 21.675], [4.871, 9.911, 18.468], [5.01, 6.393, 21.674], [4.68, 4.644, 23.489], [3.262, 5.394, 18.303], [3.533, 6.39, 23.059], [7.54, 2.889, 21.489], [5.832, 2.871, 15.614], [0.875, 1.141, 21.957], [5.751, 9.56, 14.533], [8.659, 0.599, 16.447], [3.448, 7.742, 19.592], [8.228, 6.827, 19.303], [-0.239, 9.89, 21.676], [7.535, 6.392, 21.488], [7.327, 4.312, 15.212], [8.996, 3.878, 18.806], [3.742, 2.654, 18.91], [0.87, 8.14, 21.953], [1.779, 6.577, 19.213], [4.856, 4.159, 18.434], [2.113, 2.544, 14.107], [2.244, 1.146, 23.432], [3.243, 6.143, 16.295], [9.937, 8.135, 23.487], [3.234, 9.567, 19.575], [4.68, 8.141, 23.49], [5.369, 5.922, 13.797], [6.502, 8.058, 19.853], [7.498, 1.141, 23.45], [4.992, 9.784, 16.43], [3.534, 2.89, 23.061], [6.356, 2.885, 17.654], [2.283, 6.387, 21.47], [8.637, 0.903, 18.593], [0.871, 4.639, 21.954], [2.289, 9.902, 21.472], [1.554, 5.182, 15.786], [5.015, 9.894, 21.68], [7.528, 2.725, 19.329], [8.432, 10.42, 11.439], [2.24, 4.642, 23.428], [8.792, 2.886, 23.071], [-0.245, 6.388, 21.671], [8.86, 9.876, 14.643], [7.495, 8.141, 23.445], [6.125, 4.641, 21.971], [9.937, 4.638, 23.489], [9.841, 4.85, 14.635], [2.287, 2.888, 21.471], [3.216, 9.562, 15.38], [2.241, 8.143, 23.422], [9.608, 2.289, 15.97], [-0.045, 10.006, 18.982], [0.854, 1.157, 19.86], [8.789, 6.387, 23.07], [6.346, 1.127, 19.923], [7.494, 4.64, 23.445], [7.544, 9.898, 21.489], [1.843, 2.854, 19.29], [9.941, 1.138, 23.492], [0.92, 8.386, 19.866], [6.129, 1.142, 21.974], [7.0, 9.946, 17.065], [5.014, 2.891, 21.681], [6.124, 8.142, 21.972], [2.031, 7.409, 17.271], [1.093, 3.094, 17.532], [8.23, 4.711, 12.656], [2.826, 6.938, 14.404], [1.184, 4.66, 19.858], [0.361, 8.11, 14.82], [4.494, 7.964, 13.474], [0.152, 2.616, 14.045], [0.944, 6.212, 14.132], [7.176, 1.426, 15.155], [3.701, 0.215, 12.504], [6.474, 6.244, 15.894], [7.379, 6.271, 17.68], [4.547, 1.244, 15.78], [3.063, 0.83, 14.305], [-0.29, 9.914, 17.008], [0.92, 10.642, 14.444], [4.903, 7.581, 16.154], [7.087, 10.671, 13.389], [6.257, 4.419, 19.825], [1.507, 9.098, 16.323], [-0.347, 4.52, 17.148], [-0.35, 6.36, 18.528]]}, "run_times": ["melt and quench of 2 cells with the learned potential PET-MAD, 64 runs (166 atoms): 2,159 to 4,455 s each on 4 vCPUs (AMD EPYC, Intel Xeon).", "r²SCAN relaxation, 127 runs (166 atoms): 387 to 5,953 s each on 16 vCPUs (AMD EPYC, Intel Xeon).", "HSE06 single point, 4 runs (166 atoms): 468 to 1,099 s each on 16 vCPUs (AMD EPYC, Intel Xeon)."]}